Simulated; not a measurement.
{"formula": "CaLaFeTaO6", "space_group": "Pc", "property": "altermagnetism and spin splitting", "method": {"name": "r²SCAN+U (U = 2.5 eV on Fe)", "program": "dft", "known_error": "Its classing of a given order agreed with a second analysis for all 137 antiferromagnets in our tests, so it is as sure as the calculated order and structure."}, "notes": ["In the calculated order, spins are opposed in all of the Fe–Fe pairs at 5.58 Å and in none at 5.63 Å. The real crystal's pattern can be another.", "The values leave out spin–orbit coupling.", "The remaining notes are on the crystal's structure and ground state.", "In our tests on oxides, the gap in r²SCAN with a U missed measured ones by 0.5 eV on average, and was about as often too wide as too narrow.", "r²SCAN+U can choose the wrong magnetic order, or give one to a crystal that really has none."], "caution": "The crystal's structure or ground state is in some doubt; see the notes after the results.", "structure": {"cell": {"a": 5.588, "b": 5.774, "c": 9.545, "beta": 125.11}, "sites": [["Ca", "2a", 0, 0.1927, 0], ["La", "2a", 0.469, 0.3012, 0.4962], ["Fe", "2a", 0.2345, 0.2504, 0.7487], ["Ta", "2a", 0.7323, 0.2462, 0.2466], ["O", "2a", 0.0659, 0.0559, 0.2953], ["O", "2a", 0.3962, 0.4349, 0.1995], ["O", "2a", 0.4934, 0.0354, 0.6987], ["O", "2a", 0.5884, 0.2763, 0.0026], ["O", "2a", 0.8873, 0.2175, 0.4938], ["O", "2a", 0.9688, 0.4657, 0.7997]], "relaxed_in": "r²SCAN+U (U = 2.5 eV on Fe)", "starting_structure": "a calculated one from the Materials Project"}, "values": {"is_altermagnet": false, "largest_spin_moment_within_a_sphere_μB": 3.45, "best_other_order_less_best_altermagnet_meV_per_magnetic_atom": -3.4}, "ground_state": {"method": "r²SCAN+U", "program": "dft", "energy_above_hull_meV_per_atom": 0, "magnetic_order": "antiferromagnetic"}, "notes_on_the_results": {"notes": ["It isn't an altermagnet, since a translation takes one spin's atoms to the other's, which makes the two spins' bands the same at every k-point. Of the orders that were searched, the best altermagnet lies 3.4 meV per Fe higher. That compares the best order of each sort on the structure and k-points of the search's rougher runs, and so leaves out what each gains by relaxing.", "The remaining notes are on the crystal's structure and ground state.", "The lowest calculated mixture of competing phases rests on the fitted energy of Fe, with which that metal's compounds are usually off by 0.1 eV for each of its atoms, and seldom by over 0.3. Alloys and other metal-rich compounds of Fe are left out in r²SCAN+U, and one of them might lower the mixture."]}}